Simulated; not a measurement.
{"formula": "Cs2NiU3O12", "space_group": "R-3m", "property": "relaxed structure and formation energy", "method": {"name": "r²SCAN+U (U = 2.4 eV on Ni and 1 eV on uranium)", "program": "dft", "known_error": "On oxides and halides of Ce and uranium in our tests, it missed measured formation enthalpies by 0.04 eV per atom on average."}, "notes": ["A learned potential took the relaxation's first steps, and DFT finished it. No distortion of lower symmetry was looked for, except any that an order of spins or orbitals brings, so the crystal may be unstable against one.", "The values with spin–orbit coupling rest on a further run, with no atom moved. All the others leave it out.", "The hull is built from a list of measured and predicted phases of these elements, in the same method. Most of those were relaxed by a learned potential and then loosely by DFT, which in a few left the potential's cell as it was.", "The energies of the metals with a U, and of O₂, F₂ and Cl₂, each have a shift that is fitted to measured formation enthalpies.", "A label such as O1 counts that element's sites, in the structure's order.", "The formation energy is relative to bcc Cs, Ni's fitted energy, uranium's fitted energy and O₂'s fitted energy.", "Our list of phases has no other structure of this formula, so none was compared.", "Uranium has no stable isotope, so this crystal is radioactive.", "The formation energy isn't corrected for spin–orbit coupling.", "In our tests on UO₂, CeO₂ and CeF₃, the gap in r²SCAN+U was about 1 to 3 eV too narrow (against the measured gaps in Chen and Kaltsoyannis, J. Phys. Chem. C 126, 11426, 2022; Lukens et al., Chemical Science, 2023; and Itoh et al., Journal of Luminescence, 2009).", "With spin–orbit coupling a gap in r²SCAN+U is usually too narrow, so it needn't be nearer the real one than the gap without."], "values": {"formation_energy_eV_per_atom": -2.615, "energy_above_hull_meV_per_atom": 67, "band_gap_eV": 1.32, "gap_is_direct": false, "least_direct_gap_eV": 1.37, "density_g_per_cm3": 6.66, "volume_Å3_per_atom": 17.06, "magnetic_order": "none", "band_gap_with_spin_orbit_eV": 1.1, "least_direct_gap_with_spin_orbit_eV": 1.18, "dimensions_of_bonding": 3, "is_polar": false, "nearest_neighbours_Å": {"Ni–O": 1.86, "U–O": 1.98, "Cs–O": 3.25}, "neighbours": {"Cs": "9 O (3 at 3.25 and 6 at 3.45 Å) [9 more O at 3.95 to 4.00 Å]", "Ni": "6 O at 1.86 Å [NiO₆ octahedron]", "U": "6 O (2 at 1.98 and 4 at 2.13 Å) [UO₆ octahedron]", "O1": "1 Ni at 1.86 Å, 1 U at 1.98 Å and 1 Cs at 3.45 Å", "O2": "2 U at 2.13 Å (134° apart) and 2 Cs at 3.25 and 3.45 Å"}, "shortest_distances_of_other_pairs_Å": {"Ni–U": 3.67, "U–U": 3.92}, "lowest_mixture_of_other_formulas": [{"formula": "Cs4U5O17", "space_group": "Pbcn", "share_of_atoms": 0.722, "formation_energy_eV_per_atom": -3.033}, {"formula": "NiU3O10", "space_group": "P-1", "share_of_atoms": 0.13, "formation_energy_eV_per_atom": -2.898, "structure_is_from": "OQMD"}, {"formula": "Ni7O8", "space_group": "Fm-3m", "share_of_atoms": 0.099, "formation_energy_eV_per_atom": -1.166, "structure_is_from": "our own calculations"}, {"formula": "O2", "share_of_atoms": 0.049}], "energy_above_that_mixture_meV_per_atom": 67}, "structure": {"cell": {"a": 7.832, "c": 17.339}, "sites": [["Cs", "6c", 0, 0, 0.3718], ["Ni", "3a", 0, 0, 0], ["U", "9d", 0.5, 0, 0.5], ["O", "18h", 0.1131, 0.8869, 0.9395], ["O", "18h", 0.1273, 0.8727, 0.1996]], "relaxed_in": "r²SCAN+U (U = 2.4 eV on Ni and 1 eV on uranium)", "before_relaxation": {"source": "a calculated one from the Alexandria database", "space_group": "R-3m", "cell": {"a": 7.961, "c": 17.759}, "sites": [["Cs", "6c", 0, 0, 0.3723], ["Ni", "3a", 0, 0, 0], ["U", "9d", 0.5, 0, 0.5], ["O", "18h", 0.1196, 0.8804, 0.9377], ["O", "18h", 0.1268, 0.8732, 0.195]]}}, "notes_on_the_results": {"notes": ["Through its 6 O, Ni shares corners with 6 U. Through its 6 O, U shares corners with 2 Ni and 4 U (U–O–U 134°). That count leaves out Cs.", "No moments survive from a start with parallel spins.", "Occupations of the d and f shells' natural orbitals, out of 1 for each spin, with U = 2.4 eV on Ni and 1 eV on uranium: Ni, 0.99 × 3, 0.52 × 2 in both spins; U, 0.33, 0.26, 0.25, 0.17, 0.14, 0.11, 0.00 in both spins.", "The band gap is indirect, from Γ to the zone-boundary point k = (0.5, 0, 0.5). The least direct gap lies at a point near k = (0.33, 0, 0). Here k is in the reciprocal axes of the conventional cell."]}, "run_times": {"relaxation_and_ground_state": ["The learned potential PET-OMat, first guess at the structure, which DFT may not use (18 atoms): 8 s on 4 vCPUs (AMD EPYC).", "r²SCAN+U single point, 5 runs (18 atoms): from 23 s (3×3×3 k-mesh) to 2.8 min (3×3×3 k-mesh, spin-polarised) on 4 vCPUs (Intel Xeon), summing to 6.1 min.", "r²SCAN+U search for the lowest filling of the orbitals (18 atoms, 2×2×2 k-mesh, spin-polarised, light settings): 93 s on 4 vCPUs (Intel Xeon).", "r²SCAN+U relaxation, 2 runs (18 atoms, 5×5×5 k-mesh, spin-polarised, 10 steps): 2.2 to 4.2 min each on 16 vCPUs.", "r²SCAN+U single point with band energies, 2 runs (18 atoms, 5×5×5 k-mesh): 16 s (bands at 50 k-points) and 31 s (bands at 49 k-points) on 16 vCPUs (Intel Xeon).", "r²SCAN+U+SOC single point with band energies, 2 runs (18 atoms, 3×3×3 k-mesh): 43 s (bands at 8 k-points) and 8.1 min (with a search for the band edges over many further k-points) on 16 vCPUs.", "Together these used 4.8 vCPU-hours."]}}